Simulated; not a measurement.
{"formula": "MgHgS2", "space_group": "P3m1", "property": "point defect", "of": {"defect": "interstitial H"}, "method": {"name": "HSE06 supercell at one k-point, with the atoms held where r²SCAN left them after a search in PBEsol, and corrected for its size", "program": "VASP 6.6.1, with our DFT code for the band gap and the permittivities, and pydefect 0.10.1 for the correction", "known_error": "Hydrogen's levels were 0.09 eV from measured ones on average in eight semiconductors."}, "notes": ["Charges from +1 to −1 were calculated, in a supercell of 48 atoms whose images lie 10.6 Å apart. There, at one mean-value k-point, away from Γ, VASP relaxed 13 defect structures with PBEsol, and then, with r²SCAN, the best at each charge that the defect held. A relaxation stops, often at its first step in the second functional, once it is predicted to gain under 4 meV more in the first or 8 meV in the second, and that gain is counted. One that runs out of steps may have up to 50 meV left. The size correction (after Kumagai and Oba) uses a static permittivity of 10.0 to 12.1 by axis.", "Only its likeliest places were calculated, so a lower one may have been missed. Only the nearest neighbours are listed, so longer bonds may be left out.", "A shallow level's depth isn't the hybrid's own, since the model takes its mass and permittivity from the study in r²SCAN."], "caution": "Some of these results are doubtful; see the notes after them.", "structure": {"cell": {"a": 4.108, "c": 6.66}, "sites": [["Mg", "1a", 0, 0, 0], ["Hg", "1b", "1/3", "2/3", 0.4892], ["S", "1a", 0, 0, 0.6309], ["S", "1b", "1/3", "2/3", 0.105]], "relaxed_in": "r²SCAN", "starting_structure": "a calculated one from the Open Quantum Materials Database"}, "values": {"host_band_gap_eV": 1.73, "stable_charges": [1, 0], "transition_levels": [{"charges": "+1/0", "above_valence_band_eV": 1.71, "below_conduction_band_eV": 0.02, "kind": "shallow donor"}]}, "ground_state": {"method": "r²SCAN", "program": "our DFT code", "energy_above_hull_meV_per_atom": 40, "magnetic_order": "none"}, "notes_on_the_results": {"notes": ["VASP then ran HSE06 on three of the defect's structures and on the perfect cell, with the atoms held. Those are the states that were stable in r²SCAN or might become so, and the hybrid hasn't tested any other charge. The valence-band top is the perfect cell's highest level, moved by r²SCAN's step from its k-point to the true top, and the gap of 1.7 eV is HSE06's by our DFT code. These values leave out spin–orbit coupling, which narrows the ground state's gap by 0.03 eV.", "As the Fermi level rises through the gap, the defect's charge goes from +1 to 0. (+1/0) is shallow: no deeper state of its electron was found, and a hydrogen-like model with a calculated band mass of 0.16 free-electron masses binds it by roughly 0.017 eV. No negative state was found to be stable in the gap (though the crossing (+1/−1) lies only 0.13 eV inside the conduction band).", "Counting from the valence-band top, the study from r²SCAN's energies, in the same gap, has (+1/0) shallow, about 0.017 eV from the conduction-band bottom by a hydrogen-like model.", "At a charge of +1, it has 1 S at 1.37 Å, and one Hg atom has moved 0.9 Å away from it.", "In HSE06 some of the charge is in a band at a charge of 0, so that state is left out.", "These further numbers aren't settled. A state at a charge of 0 isn't counted, since some of the charge is in a band. If it is counted, then by HSE06's own states, at +1, 0 and −1, (+1/0) lies 0.71 eV inside the conduction band. The energy of so spread an electron depends on the cell. At its one k-point, the perfect crystal's lowest empty level lies 0.99 eV above the conduction-band bottom, and the electron gains up to 0.11 eV by exchange with itself.", "The remaining notes are on the crystal's structure and ground state.", "Another structure of this formula, one from Alexandria in space group Pna2_1, lies 5 meV per atom below the crystal.", "Without spin–orbit coupling, a narrow gap in r²SCAN of a compound of Sb, Te, Hg or Tl can be too wide as well as too narrow."]}, "run_times": {"this_property": ["Our DFT code, r²SCAN single point (4 atoms, 144 k-points): 5 s on 4 vCPUs (Intel Xeon).", "Our DFT code, HSE06 single point (4 atoms, 196 k-points): 22 s on 16 vCPUs (Intel Xeon).", "Our DFT code, r²SCAN single point with band energies (4 atoms, 240 k-points, bands at 4 k-points): 5 s on 4 vCPUs (Intel Xeon).", "Our DFT code, r²SCAN DFPT Γ-point phonons, permittivity and Born charges with their ground state (4 atoms, 288 k-points, 1,125-point k-mesh for the density and further k-points of its own for the field's response): 25 s on 16 vCPUs (AMD EPYC).", "pydefect, finite-size charge corrections, 18 runs: 2 to 3 s each on 4 vCPUs, summing to 41 s.", "Its runs, timed or not, include those on the perfect crystal, and the semilocal search for the defect's structures."]}}